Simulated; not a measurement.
{"conductor": "TaAs (TaAs type)", "space_group": "I4_1md (109)", "shape": "a free-standing (001) film whose faces are the two unlike sides of one cut, with the upper ending in Ta", "atoms_in_the_bare_cut's_repeat": "Ta10As10", "nominal_thickness_nm_at_r²SCAN's_lattice": 2.93, "series": ["The (001) films of TaAs (TaAs type) whose faces are the two unlike sides of one cut, with the upper ending in Ta", "Conductors' bare films of about 3 nm in thickness"], "about": "The ballistic conductance counts the channels that are open along the current, with the atoms at rest. It's the most that this perfect periodic structure could pass, with ideal contacts, and isn't a resistivity: a real line conducts far less once it's longer than a mean free path, and roughness can scatter its surface's states most.", "method": "Plane-wave PAW DFT in VASP, in r²SCAN, PBEsol and RPBE, at 450 eV, with the datasets As and Ta_pv, about 15 Å of vacuum and no dipole correction. The structure is r²SCAN's, and in PBEsol and RPBE it's scaled evenly to that method's own bulk volume, without being relaxed again. The self-consistent run, which gives the work function, has a Gaussian smearing of 0.06 eV, and k-points that span 60 Å or more. In its fixed potential we took the bands and their slopes at 289 k-points in r²SCAN. Our own script then continued each level linearly across its cell of that mesh, found the chemical potential at 300 K, and averaged the number of open channels over the electrons' energies. The bulk's values are calculated likewise, along the same direction, with our tests' finer mesh and shorter step, which may still leave them a few per cent too high. The nominal thickness is that of a layer that holds the conductor's atoms at the bulk's mean volume for an atom. The excess energy is at 0 K, over as much of the bulk crystal as its atoms make. 1 fΩ m² is 10⁻¹⁵ Ω m², and one quantum is 77.5 µS.", "structure_found_by": "It's a flat cut through the crystal. It keeps r²SCAN's bulk lattice along its plane, in the shortest repeat. PBEsol relaxed all its atoms, both as cut and from a shaken start with no symmetry. The shaken one ended no lower, to within 7 meV, so r²SCAN then relaxed the other. Longer repeats and other packings weren't searched, so it needn't be the lowest form, and a real film might reconstruct or break up. r²SCAN's relaxation has 0.1 eV of smearing, and k-points that span 40 Å or more. With those it also tried a start with parallel moments and one with mixed signs. The cell is 0.130 eV lower with moments, so it was relaxed again with them, and the other methods start from those. Each method's final run also started from larger moments, whose state is taken, with no further relaxation, if it's over 3 meV lower. Another magnetic order may be lower still.", "tests": "Our sums gave free electrons' exact conductance within 1% in one, two and three dimensions, but they can miscount at a node or a small gap, usually upwards, unless the mesh there is very fine. Several metals' bulk conductances are within about 1% of those that a second code, our DFT code, gave by another method, and CoSi's and CuAl2's within 3%. A finer mesh moved most tested bulks' by at most about 1%. In seven films, of Cu, Ru, Mo, NiAl, MoP, CoSi and NbAs, a cutoff of 600 eV, 5 Å more vacuum, denser k-points or a finer mesh for the bands moved r²SCAN's conductance by at most 1.1%, its excess energy by 0.4% and its work function by 0.03 eV (0.7%). ", "lab_check": "The conductance hasn't been checked against measurements. The work functions missed our check, on 24 clean faces of ten elements, in films of 1.5 nm or more, against Derry, Kern and Worth's recommended values (as arXiv:1902.07811 quotes them). On average r²SCAN's were 0.28 eV (5.9%) off, PBEsol's 0.20 eV (4.2%) and RPBE's 0.41 eV (8.7%), mostly too low, where our mark was 5%. Their changes between faces were 38 to 43% off, against a mark of 35%, though about 89% had the right sign.", "doubts": ["Some of these results are doubtful; see the notes after them."], "results": {"r²SCAN": {"ballistic_conductance_along": {"[010]": {"in_quanta_of_2e2_over_h_per_nm_of_width": 6.72, "per_area_of_the_cross_section_per_fOhm_m2": 0.178, "the_bulk's_per_fOhm_m2": 0.0381, "over_the_bulk's": 4.67, "quanta_with_the_chemical_potential_shifted_by_eV": {"-0.2": 9.86, "-0.1": 8.01, "+0.1": 4.68, "+0.2": 4.52}, "percent_in_the_up_spin": 44, "conductivity_over_the_bulk's_if_all_states_had_one_lifetime": 3.32}, "[100]": {"in_quanta_of_2e2_over_h_per_nm_of_width": 6.8, "per_area_of_the_cross_section_per_fOhm_m2": 0.18, "the_bulk's_per_fOhm_m2": 0.0381, "over_the_bulk's": 4.72, "quanta_with_the_chemical_potential_shifted_by_eV": {"-0.2": 10.5, "-0.1": 8.52, "+0.1": 5.63, "+0.2": 5.63}, "percent_in_the_up_spin": 46, "conductivity_over_the_bulk's_if_all_states_had_one_lifetime": 3.66}}, "density_of_states_at_the_chemical_potential_per_eV_and_atom_of_the_conductor": 0.229, "the_bulk's_density_of_states": 0.0314, "mean_of_the_two_faces'_work_functions_eV": 4.65, "excess_energy_eV_per_atom": 0.163, "excess_energy_per_nominal_surface_J_m2": 2.21, "moments_in_the_atoms'_spheres_muB": {"least": -0.03, "most": 0.81, "sum": 0.86}}, "PBEsol": {"lengths_scaled_by": 0.994, "ballistic_conductance_along": {"[010]": {"in_quanta_of_2e2_over_h_per_nm_of_width": 8.75, "per_area_of_the_cross_section_per_fOhm_m2": 0.233, "the_bulk's_per_fOhm_m2": 0.0376, "over_the_bulk's": 6.19, "quanta_with_the_chemical_potential_shifted_by_eV": {"-0.2": 12.2, "-0.1": 11.1, "+0.1": 6.07, "+0.2": 5.21}, "percent_in_the_up_spin": 53, "conductivity_over_the_bulk's_if_all_states_had_one_lifetime": 4.46}, "[100]": {"in_quanta_of_2e2_over_h_per_nm_of_width": 9.32, "per_area_of_the_cross_section_per_fOhm_m2": 0.248, "the_bulk's_per_fOhm_m2": 0.0376, "over_the_bulk's": 6.6, "quanta_with_the_chemical_potential_shifted_by_eV": {"-0.2": 12.8, "-0.1": 12.1, "+0.1": 6.96, "+0.2": 6.29}, "percent_in_the_up_spin": 52, "conductivity_over_the_bulk's_if_all_states_had_one_lifetime": 4.84}}, "density_of_states_at_the_chemical_potential_per_eV_and_atom_of_the_conductor": 0.277, "the_bulk's_density_of_states": 0.0321, "mean_of_the_two_faces'_work_functions_eV": 4.64, "excess_energy_eV_per_atom": 0.175, "excess_energy_per_nominal_surface_J_m2": 2.39, "moments_in_the_atoms'_spheres_muB": {"least": 0.0, "most": 0.5, "sum": 0.52}}, "RPBE": {"lengths_scaled_by": 1.0099, "ballistic_conductance_along": {"[010]": {"in_quanta_of_2e2_over_h_per_nm_of_width": 7.41, "per_area_of_the_cross_section_per_fOhm_m2": 0.194, "the_bulk's_per_fOhm_m2": 0.0378, "over_the_bulk's": 5.14, "quanta_with_the_chemical_potential_shifted_by_eV": {"-0.2": 11.3, "-0.1": 9.65, "+0.1": 4.81, "+0.2": 4.53}, "percent_in_the_up_spin": 48, "conductivity_over_the_bulk's_if_all_states_had_one_lifetime": 3.71}, "[100]": {"in_quanta_of_2e2_over_h_per_nm_of_width": 8.12, "per_area_of_the_cross_section_per_fOhm_m2": 0.213, "the_bulk's_per_fOhm_m2": 0.0378, "over_the_bulk's": 5.63, "quanta_with_the_chemical_potential_shifted_by_eV": {"-0.2": 11.7, "-0.1": 10.6, "+0.1": 5.8, "+0.2": 5.69}, "percent_in_the_up_spin": 48, "conductivity_over_the_bulk's_if_all_states_had_one_lifetime": 4.18}}, "density_of_states_at_the_chemical_potential_per_eV_and_atom_of_the_conductor": 0.277, "the_bulk's_density_of_states": 0.0355, "mean_of_the_two_faces'_work_functions_eV": 4.46, "excess_energy_eV_per_atom": 0.144, "excess_energy_per_nominal_surface_J_m2": 1.91, "moments_in_the_atoms'_spheres_muB": {"least": -0.01, "most": 0.67, "sum": 0.69}}, "PBEsol+SOC": {"no_result": "It's magnetic in PBEsol, and we added spin–orbit coupling only where there are no moments."}}, "agreement_on_the_conductance_per_area": {"[010]": {"range_across_methods_as_percent_of_their_mean": 27, "it_is": "above the bulk's in every method"}, "[100]": {"range_across_methods_as_percent_of_their_mean": 32, "it_is": "above the bulk's in every method"}}, "inside_the_film": {"about": "In r²SCAN. The shares of the conductance along [010] weigh each state by its projections on the atoms' spheres, which favour d orbitals.", "layers": 20, "spacings_of_the_top_layers_in_the_bulk_and_here_A": [[0.968, 0.743], [1.962, 1.998], [0.968, 0.977]], "percent_of_the_conductance_by_layer_from_the_top": [["Ta", 20.2], ["As", 2.1], ["Ta", 12.5], ["As", 1.4], ["Ta", 9.2], ["As", 1.1], ["Ta", 5.1], ["As", 0.7], ["Ta", 3.8], ["As", 0.7], ["Ta", 4.4], ["As", 0.7], ["Ta", 4.6], ["As", 1.2], ["Ta", 6.7], ["As", 1.1], ["Ta", 6.3], ["As", 1.8], ["Ta", 7.3], ["As", 9.1]], "surface_states": {"about": "States with over three quarters of their weight within 5 Å of the outermost atoms. We haven't tested which of them are topological.", "percent_of_the_conductance": 39, "percent_of_the_atoms_that_lie_there": 40}}, "structure_in_r²SCAN": {"repeat_A": [[3.4446, 0.0, 0.0], [0.0, 3.4446, 0.0]], "currents'_directions": {"[010]": [1.0, 0.0, 0.0], "[100]": [0.0, -1.0, 0.0]}, "atoms_A": [["As", 1.722, 0.0, 7.375], ["Ta", 0.0, 1.722, 8.425], ["As", 1.722, 1.722, 10.387], ["Ta", 0.0, 0.0, 11.381], ["As", 0.0, 1.722, 13.342], ["Ta", 1.722, 0.0, 14.32], ["As", 0.0, 0.0, 16.283], ["Ta", 1.722, 1.722, 17.256], ["As", 1.722, 0.0, 19.219], ["Ta", 0.0, 1.722, 20.189], ["As", 1.722, 1.722, 22.151], ["Ta", 0.0, 0.0, 23.12], ["As", 0.0, 1.722, 25.082], ["Ta", 1.722, 0.0, 26.05], ["As", 0.0, 0.0, 28.011], ["Ta", 1.722, 1.722, 28.98], ["As", 1.722, 0.0, 30.941], ["Ta", 0.0, 1.722, 31.917], ["As", 1.722, 1.722, 33.915], ["Ta", 0.0, 0.0, 34.658]], "their_moments_muB": [0.0, 0.0, 0.0, 0.0, 0.0, 0.0, 0.0, 0.0, 0.0, 0.0, 0.0, 0.0, 0.0, 0.01, 0.0, 0.03, 0.0, 0.02, -0.03, 0.81]}, "notes_on_the_results": {"doubts": ["It has moments in r²SCAN, unlike the bulk in these runs. r²SCAN tends to overestimate a metal's moments, so they may be too large or spurious."]}, "run_times": ["r²SCAN relaxation of a bulk crystal, in VASP, 2 runs (4 atoms): 40 to 210 s each on 16 vCPUs (AMD EPYC, Intel Xeon).", "r²SCAN bands of a bulk crystal, in VASP (4 atoms): 4,502 s on 32 vCPUs (Intel Xeon).", "PBEsol relaxation of a bulk crystal, in VASP, 2 runs (4 atoms): 20 to 116 s each on 16 vCPUs (AMD EPYC).", "PBEsol bands of a bulk crystal, in VASP (4 atoms): 2,964 s on 32 vCPUs (AMD EPYC).", "RPBE relaxation of a bulk crystal, in VASP, 2 runs (4 atoms): 23 to 119 s each on 16 vCPUs (AMD EPYC).", "RPBE bands of a bulk crystal, in VASP (4 atoms): 3,345 s on 32 vCPUs (AMD EPYC).", "PBEsol bands with spin–orbit coupling of a bulk crystal, in VASP (4 atoms): 20,873 s on 32 vCPUs (Intel Xeon).", "PBEsol relaxation of a film, in VASP, 2 runs (20 atoms): 2,001 to 2,345 s each on 16 vCPUs (AMD EPYC, Intel Xeon).", "r²SCAN relaxation of a film, in VASP (20 atoms): 4,859 s on 16 vCPUs (AMD EPYC).", "r²SCAN single point of a film, in VASP, 3 runs (20 atoms): 2,382 to 5,266 s each on 16 vCPUs (AMD EPYC, Intel Xeon).", "relaxation in VASP, with no result as it passed its time limit: 43,204 s on 16 vCPUs (Intel Xeon).", "r²SCAN relaxation of a film, in VASP (20 atoms): 10,867 s on 32 vCPUs (AMD EPYC).", "single point or bands in VASP, with no result as it passed its time limit: 43,204 s on 16 vCPUs (AMD EPYC).", "r²SCAN bands of a film, in VASP (20 atoms): 19,608 s on 32 vCPUs (AMD EPYC).", "r²SCAN single point of a bulk crystal, in VASP (4 atoms): 140 s on 16 vCPUs (AMD EPYC).", "PBEsol bands of a film, in VASP (20 atoms): 7,877 s on 16 vCPUs (AMD EPYC).", "PBEsol single point of a film, in VASP (20 atoms): 2,672 s on 16 vCPUs (AMD EPYC).", "PBEsol single point of a bulk crystal, in VASP (4 atoms): 45 s on 16 vCPUs (Intel Xeon).", "RPBE bands of a film, in VASP (20 atoms): 6,723 s on 16 vCPUs (AMD EPYC).", "RPBE single point of a film, in VASP (20 atoms): 3,153 s on 16 vCPUs (AMD EPYC).", "RPBE single point of a bulk crystal, in VASP (4 atoms): 52 s on 16 vCPUs (AMD EPYC)."]}